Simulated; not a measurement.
{"formula": "Ni2PtSi4", "space_group": "R-3m", "property": "Raman spectrum", "method": {"name": "harmonic modes at Γ, from force constants by perturbation theory in r²SCAN", "program": "The DFT code, with our own scripts for the modes and their symmetries", "known_error": "In our tests on 8 metals, half of 23 measured Raman lines were met within 2.1%, but three were 13 to 15% off."}, "notes": ["Only a few kinds of bond are examined in naming a mode's motion, so it may also stretch others.", "The lines' areas aren't calculated.", "The k-points can move a metal's low modes far: in our tests a denser mesh raised one by half in one metal, and made a large imaginary one real in another.", "The values leave out spin–orbit coupling."], "caution": "Some of these results are doubtful; see the notes after them.", "structure": {"cell": {"a": 3.668, "c": 24.449}, "sites": [["Ni", "6c", 0, 0, 0.1029], ["Pt", "3a", 0, 0, 0], ["Si", "6c", 0, 0, 0.1964], ["Si", "6c", 0, 0, 0.3911]], "relaxed_in": "r²SCAN", "starting_structure": "a calculated one from the Alexandria database"}, "values": {"lines_allowed_by_symmetry": 6, "strongest_line_cm-1": null, "strongest_line_percent_of_area": null, "strongest_line_efficiency_1e-9_per_cm_per_sr": null, "total_efficiency_1e-9_per_cm_per_sr": null, "lines": [{"frequency_cm-1": 124, "symmetry": "Eg", "kinetic_energy_and_motion": "Ni 75%, Si 25%"}, {"frequency_cm-1": 253, "symmetry": "A1g", "kinetic_energy_and_motion": "Si 72%, Ni 28%"}, {"frequency_cm-1": 287, "symmetry": "Eg", "kinetic_energy_and_motion": "Si 94%; stretches Ni–Si"}, {"frequency_cm-1": 318, "symmetry": "A1g", "kinetic_energy_and_motion": "Ni 58%, Si 42%"}, {"frequency_cm-1": 361, "symmetry": "A1g", "kinetic_energy_and_motion": "Si 85%; stretches Ni–Si"}, {"frequency_cm-1": 384, "symmetry": "Eg", "kinetic_energy_and_motion": "Si 81%, Ni 19%; stretches Ni–Si"}], "optical_modes_by_where_symmetry_allows_them": {"Raman": "3A1g + 3Eg", "infrared": "3A2u + 3Eu"}}, "ground_state": {"method": "r²SCAN", "program": "dft", "energy_above_hull_meV_per_atom": 2, "magnetic_order": "none"}, "notes_on_the_results": {"notes": ["In frozen waves, with the same functional and other k-points, the mode nearest to the one at 253 cm⁻¹ lies at 237, so that frequency is doubtful.", "In r²SCAN the crystal has no gap, so any laser would be in resonance.", "A separate calculation of its harmonic spectrum, by frozen waves, found no imaginary mode at its own wavevectors."]}, "run_times": {"this_property": ["r²SCAN DFPT Γ-point phonons with their ground state (7 atoms, 968 k-points): 6.6 min on 16 vCPUs (AMD EPYC)."]}}